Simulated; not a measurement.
{"fragment": "C2H2", "formula": "C2H2", "covered_by": "O*, 12 in the cell, or 11.9 a nm²", "face": "Rh(111)", "about": "Part of a network of reactions for the thermal atomic layer deposition of Rh on itself. The slab was cut from the crystal at rev-vdW-DF2's lattice (a = 3.811 Å), and is 6.6 Å thick, with its lowest 50% of atoms held. In rev-vdW-DF2's tests of this slab with Cl, CO and an adatom, a finer k-mesh than the energies' moved an energy of adsorption by up to 0.01 eV (0.6%), a wider cell (where the site was the same) by 0.04 eV (2.1%), and more held layers by 0.06 eV (3.0%), where the percentages are of those energies' mean size. The clean slab has no moment in rev-vdW-DF2, but r²SCAN+rVV10 has a magnetic state that is 3 meV an atom lower, which isn't used.", "method": "Plane-wave PAW DFT in our DFT code. rev-vdW-DF2 made the structures and vibrations, from starts that learned potentials proposed, and r²SCAN+rVV10, optB88-vdW and RPBE are single points on those structures. optB88-vdW is close kin to rev-vdW-DF2, so their agreement shows little. RPBE has no dispersion, so it binds large fragments too weakly, to the slab and to each other. A star marks what is adsorbed. Energies are electronic, with no zero-point energy unless they say so. PET-MAD ran with D3 dispersion. The slab is Rh64, with its lowest 32 atoms held, in a cell of 1.01 nm² by 22.5 Å, with a dipole correction. Its k-mesh is 2×2 shifted for structures and 3×3 shifted for energies, which are extrapolated from a Gaussian smearing of 0.2 eV. Each energy had a search for lower electronic states. rev-vdW-DF2's also tested for a magnet, and the other methods have spin only where it found one. In a bond or a structure the slab's atoms are marked (s) and the layer's (l), and z is from the slab's highest atom under the layer alone. Atoms count as bonded within 1.22 times the sum of their covalent radii plus 0.1 Å, and hollows of different stacking aren't told apart. Wavenumbers are with the slab held still, so by the reduced mass the stretch of a bond to one of its atoms is too low, by up to about half where that atom is much the lighter. The layer is held still too, so the stretch of a heavy atom's bond to one of its light atoms can be several times too low. The layer's copies are spectators, and whatever the equation names is added to them. Every structure has that same count, which stay whole on the slab but are arranged anew, and its energy is taken against the layer alone, as its own search arranged it, which needn't be the lowest way. What is added can squeeze the spectators into the rest of a small cell, which can cost more than on a wide face at this coverage. Only a metal atom that is added, bare or in a complex, may bond to spectators, and not if one of its ligands is their like. Any other bond to one counts as another species, and so as another step. Whether such a layer would form, or last at a process's temperature, isn't tested here.", "the_layer_alone_in_rev-vdW-DF2": {"copies_by_their_bonds": {"O to 3 Rh": 12}}, "known_errors": ["Against 9 binding energies of H, O and small molecules on Ru, Rh and Ir, derived from measurements, the mean absolute error was 0.33 eV (29% of the mean size) in rev-vdW-DF2, 0.49 (43%) in r²SCAN+rVV10, 0.33 (29%) in optB88-vdW and 0.29 (25%) in RPBE. In rev-vdW-DF2, all of them were too strong. RPBE's error is mostly that of NH₃ and two alkanes, which it binds too weakly or not at all. In rev-vdW-DF2, 7 differences between them of over 0.2 eV (0.61 on average) were 25% off, and 100% had the right sign. So rev-vdW-DF2 missed our pass mark (0.2 eV and 25%, with differences under 50% off and 85% right in sign). Trends between faces are barely tested. No measured case had a halogen, a precursor or a large ligand, or was on Mo or a compound.", "That check is of clean faces. Among spectators only two values were checked, water's binding among O on Ru and CO's barrier to burning among O on Rh (with 0.44 of a layer, against the measured 0.5), and the mean absolute error was 0.18 eV (20% of the mean size) in rev-vdW-DF2, 0.33 (37%) in r²SCAN+rVV10, 0.18 (21%) in optB88-vdW and 0.27 (30%) in RPBE. These are too few for a pass.", "A lower arrangement may exist. A fragment that is no step's reactant has seldom had such a start.", "Of 161 random states and tops on covered faces, a search twice as long from another seed found one lower by over 0.1 eV for 29 (18%), by 1.12 eV at most, and only a higher one for 25. It found one for 1 of the 2 that had none.", "In 14 random cases with no spin in the narrower cells, VASP's r²SCAN+rVV10 gave the saddles' heights over their two ends within 0.008 eV of this program's on average (1.0% of their mean size), and 0.04 eV at worst."], "search": "The learned potential PET-MAD relaxed 56 starts, and then 32 changes to the lowest. Another learned potential relaxed the lowest again. DFT relaxed 4 of the proposed structures.", "reaction": "C2H2(g) → C2H2*", "its_energy_eV": {"covered": {"rev-vdW-DF2": -1.61, "r²SCAN+rVV10": -1.98, "optB88-vdW": -1.47, "RPBE": -0.71, "range": "1.27 eV, 88% of their mean size (0.51 eV without RPBE)", "signs": "agree"}, "clean": {"rev-vdW-DF2": -2.86, "r²SCAN+rVV10": -3.15, "optB88-vdW": -2.71, "RPBE": -2.1}}, "rise_from_the_clean_face_eV": {"rev-vdW-DF2": 1.25, "r²SCAN+rVV10": 1.17, "optB88-vdW": 1.25, "RPBE": 1.39, "range": "0.22 eV, 17% of their mean size (0.08 eV without RPBE)", "signs": "agree"}, "in_rev-vdW-DF2": {"bonded": "C to 2 Rh (×2)", "bonded_on_the_clean_face": "C to 2 Rh (×2)", "bonds_to_the_slab_Å": {"C1–Rh(s)": [2.02, 2.12], "C3–Rh(s)": [2.02, 2.12]}, "own_bonds_Å": {"C1–H2": 1.09, "C1–C3": 1.38, "C3–H4": 1.09}, "bader_charge_e": -0.08, "bader_charges_e": {"C1": -0.17, "H2": 0.13, "C3": -0.17, "H4": 0.13}, "work_function_eV": {"the_layer_alone": 6.73, "with_it": 6.05}, "wavenumbers_cm-1": "246 326 376 505 613 768 855 949 1086 1305 3049 3067", "to_the_nearest_spectators_Å": ["C1–O(l) 2.68", "C3–O(l) 2.72", "C3–O(l) 2.94"], "structure_Å": "C1 0.00 0.00 1.57; H2 -0.69 0.24 2.39; C3 1.37 0.07 1.55; H4 2.05 0.36 2.36; Rh(s) 0.62 1.27 -0.01; Rh(s) -0.69 -0.95 -0.07; Rh(s) 1.96 -1.00 -0.05; O(l) -2.00 -1.73 1.16; O(l) 1.98 -2.56 1.21; O(l) 0.58 2.86 1.13"}, "run_times": ["a search for a fragment's layers with the learned potential PET-MAD (84 atoms): 712 s on 16 vCPUs (AMD EPYC).", "anneals by molecular dynamics, and relaxations with a learned potential, and not DFT (76 atoms): 110 s on one shared H100.", "relaxations with a learned potential, and not DFT, 2 runs (76 to 80 atoms): 1 s each on one shared H100.", "rev-vdW-DF2 relaxation of a slab in our DFT code, 9 runs (76 to 80 atoms): 27 to 105 s each on 16 vCPUs (AMD EPYC, Intel Xeon).", "rev-vdW-DF2 single point on a slab in our DFT code, with a search for lower electronic states, 3 runs (76 to 80 atoms): 16 to 492 s each on 16 vCPUs (AMD EPYC, Intel Xeon).", "a search for a fragment's poses with the learned potential PET-MAD (68 atoms): 91 s on 16 vCPUs (AMD EPYC).", "a search for a fragment's poses among spectators with the learned potential PET-MAD (80 atoms): 334 s on 16 vCPUs (Intel Xeon).", "r²SCAN+rVV10 single point on a slab in our DFT code, with a search for lower electronic states, 2 runs (76 to 80 atoms): 114 to 159 s each on 16 vCPUs (AMD EPYC).", "optB88-vdW single point on a slab in our DFT code, with a search for lower electronic states, 2 runs (76 to 80 atoms): 37 to 162 s each on 16 vCPUs (AMD EPYC, Intel Xeon).", "RPBE single point on a slab in our DFT code, with a search for lower electronic states, 2 runs (76 to 80 atoms): 30 to 35 s each on 16 vCPUs (AMD EPYC).", "rev-vdW-DF2 force constants of an adsorbate by finite differences in our DFT code (80 atoms): 337 s on 16 vCPUs (AMD EPYC)."]}